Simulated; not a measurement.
{"formula": "Ga2SbP", "space_group": "I-42d", "property": "surface energy and band edges", "of": {"face": "(1 0 1)", "termination": "half a plane of Ga, with Sb at 0.65 Å beneath it as cut"}, "method": {"name": "r²SCAN on a slab", "program": "dft", "known_error": "In our r²SCAN tests on ten faces, ionisation energies were 0.8 eV too low on average and up to 1.7 (MgO and ZnO), and seven faces' affinities 0.4 eV off on average and up to 1.2; the surface energy is untested."}, "notes": ["The band edges are the crystal's own, and leave out the face's states in the gap.", "The cut leaves half of one plane on each side, and a face that ends in a whole plane can have very different values.", "The cut breaks 8.0 Ga–Sb (2.63 Å) and 2.7 Ga–P (2.38 Å) bonds per nm², for the two new faces together.", "The slab is bare and stoichiometric. A learned potential (PET-OMat) chose its cut and starting positions, from which r²SCAN relaxed it, with its middle held. A reconstruction may have been missed.", "The remaining notes are on the crystal's structure and ground state.", "The gap in r²SCAN is typically 20 to 30% too narrow, by our tests.", "With spin–orbit coupling a gap in r²SCAN is usually too narrow, so it needn't be nearer the real one than the gap without."], "caution": "Some of these results are doubtful; see the notes after them.", "structure": {"cell": {"a": 5.795, "c": 11.494}, "sites": [["Ga", "8d", 0.2872, 0.25, 0.125], ["Sb", "4a", 0, 0, 0], ["P", "4b", 0, 0, 0.5]], "relaxed_in": "r²SCAN", "starting_structure": "a calculated one from the Alexandria database", "slab": {"atoms": 64, "thickness_A": 20.7, "surface_cell": {"a": 5.8, "b": 12.87, "gamma": 90.0}}}, "values": {"surface_energy_J_per_m2": 0.95, "ionisation_energy_eV": 4.84, "electron_affinity_eV": 3.61, "gap_at_face_eV": 0.64, "empty_surface_states_below_conduction_bottom_eV": 0.59, "tensile_surface_stress_averaged_over_directions_N_per_m": 1.3, "outer_atoms_move_out_from_slab_middle_A": {"Ga": -0.72}}, "ground_state": {"method": "r²SCAN", "program": "dft", "energy_above_hull_meV_per_atom": 37, "magnetic_order": "none"}, "notes_on_the_results": {"notes": ["Relaxing moves Sb atoms by up to 1.3 Å, so the values are of a face that has rearranged, and may no longer end as it was cut.", "A calculation of the band edges in HSE06 failed.", "The values leave out spin–orbit coupling, which takes the crystal's gap from 1.23 to 1.13 eV, and can move both band edges.", "Another cut of this face gives 1.01 J/m², as the mean of its two sides.", "Another cut of this face gives 0.87 J/m², as the mean of its two sides."]}, "run_times": {"this_property": ["The learned potential PET-OMat, first guess at the structure, which DFT may not use (8 atoms): 10 s on 4 vCPUs (AMD EPYC).", "The learned potential PET-OMat, screening and relaxations of candidate slabs, 4 runs (at most 128 atoms): from 47 s (1 face) to 3.3 min (13 faces) on 16 vCPUs, summing to 6.1 min.", "r²SCAN relaxation in a fixed cell, 11 runs (cell with vacuum): from 18 s (32 atoms, 9 k-points, 4 steps) to 1.8 min (48 atoms, 6 k-points, 15 steps) on 16 vCPUs (AMD EPYC), summing to 10 min.", "r²SCAN single point, 11 runs: from 6 s (8 atoms, 54 k-points) to 2.4 min (8 atoms, 1,040 k-points) on 4 vCPUs (AMD EPYC), summing to 6.3 min.", "r²SCAN single point, 16 runs: from 16 s (48 atoms, 3 k-points, cell with vacuum) to 4.4 min (64 atoms, 50 k-points, cell with vacuum) on 16 vCPUs (AMD EPYC), summing to 16 min.", "r²SCAN single point with band energies, 4 runs (cell with vacuum): from 55 s (32 atoms, 25 k-points, bands at 28 k-points) to 2.2 min (64 atoms, 15 k-points, bands at 18 k-points) on 16 vCPUs (AMD EPYC), summing to 6.4 min.", "r²SCAN single point with band energies, 2 runs (8 atoms, bands at 1 k-point): 8 s (32 k-points) and 10 s (75 k-points) on 4 vCPUs (AMD EPYC).", "HSE06 single point with band energies (8 atoms, 75 k-points, bands at 3 k-points): 33 s on 16 vCPUs (AMD EPYC).", "HSE06 single point, 4 runs (cell with vacuum): from 5.2 min (24 atoms, 9 k-points) to 13 min (48 atoms, 3 k-points) on 16 vCPUs (AMD EPYC), summing to 35 min.", "HSE06 single point, unfinished (48 atoms, 6 k-points, cell with vacuum): 5.0 h on 16 vCPUs (AMD EPYC).", "Together these used 100 vCPU-hours.", "These runs were for 5 cuts of its faces together."]}}